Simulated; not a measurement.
{"material": "PtIn₂ on SiGe(110)", "family": "metallic compounds on silicon and germanium", "design": {"semiconductor": "SiGe", "face": "(110)", "contact": "PtIn2"}, "name": "PtIn₂ on SiGe(110)", "semiconductor": "SiGe", "semiconductor_face": "(110)", "contact": "PtIn2", "contact_structure": "relaxed from COD 9009697", "contact_space_group": "Fm-3m", "spin": "none, so any magnetic order is left out", "terminating_element": null, "segregated_element": null, "method": "Periodic cells of alternating semiconductor and contact, each with two interfaces and its own orientation of the contact, which takes the strain. The learned potential PET-MAD chose each cell's endings and arrangement. Our DFT code then relaxed all but the semiconductor's middle in r²SCAN (PAW, 480 eV). A barrier joins r²SCAN's Fermi level to the bulk's HSE06 band edges through the electrostatic potential in that middle, with spin–orbit coupling in the valence edge. It and the interface energy are means of the cell's two interfaces. The interface energy is against the bulk semiconductor and the strained contact, whose strain energy is the learned potential's, at the chemical potentials given, which are in the middle of any range that is left free, and against the pure element for any added atoms. That with no reservoir has each cell at the potentials that favour it least, of those that the two crystals allow. A relaxation has settled once its forces are under 0.12 eV/Å and the next step promises under 0.03 eV, or once they are under 0.35 eV/Å and two steps have gained under 0.03 eV.", "check_against_measurements": {"summary": "This method failed its comparison with measurements on such contacts. Against published barriers of 12 compound contacts on Si and Ge, half of them sputtered nitrides and most with one reading, it was 0.30 eV off (root mean square). The difference between two contacts was 0.36 eV off, which is worse than the 0.26 eV of predicting none, and had the right sign in only 7 of 18 pairs that differ by 0.2 eV or more. Three of the nitrides, including the worst miss, had an amorphous layer at the interface, which the calculation lacks, but it fails without them too. SiGe and interface energies are unchecked. So these values are this method's, and aren't known to be a real contact's.", "properties": {}}, "notes": ["every interface is clean and at 0 K; the search lets the outer 3 to 4 Å of each crystal mix, which for a reactive metal can take up most or all of the contact, as that may be only 11 Å thick", "the search is short and can miss the lowest arrangement, and the barriers have no image lowering or band bending", "the k-mesh is shifted to leave out the zone's centre, so states at a band's very edge aren't sampled; a negative barrier means that the Fermi level lies in the band, and its size is rough", "VASP supplied the band edges' small steps from the k-mesh to the true extrema, and the spin–orbit shift", "SiGe is an ordered crystal, which stands for the alloy with equal parts"], "caution": "Some of these results are doubtful; see the notes after them.", "electron_barrier_eV": 0.78, "hole_barrier_eV": 0.25, "hse06_band_gap_eV": 1.03, "interface_energy_J_per_m2": 0.85, "interface_energy_with_no_reservoir_J_per_m2": 0.97, "values_are": "means over the cells", "cells_without_a_result": 0, "barrier_standard_error_eV": 0.08, "barrier_standard_error_is": "from the 0.14 eV by which such a contact's cells usually scatter", "chemical_potentials_against_the_elements_eV": {"Si": 0.01, "Ge": 0.01, "Pt": -0.92, "In": -0.45}, "cells": [{"contact_face": "(111)", "contact_strains_percent": [-0.0, -2.1], "area_angstrom2": 87.0, "formula": "Ge48In32Pt20Si52", "electron_barrier_eV": 0.82, "hole_barrier_eV": 0.22, "interface_energy_J_per_m2": 0.85, "rough_electron_barriers_at_the_semiconductors_upper_and_lower_faces_from_the_field_in_its_middle_eV": [0.92, 0.72], "k_mesh": [4, 2, 1], "largest_force_eV_per_angstrom": 0.05, "relaxation_settled": true, "thickest_mixed_layer_angstrom": 0.8, "contact_atoms": 52, "contact_atoms_over_3.6_angstrom_from_the_semiconductors": 31, "structure_from_the_learned_potential": {"lattice_angstrom": [[-7.841, 0.0, 0.0], [-3.921, -11.089, 0.0], [-3.172, -3.717, 37.216]], "species": ["In", "In", "In", "In", "In", "In", "In", "In", "In", "In", "Pt", "Pt", "Pt", "Pt", "Pt", "Si", "Si", "Ge", "Ge", "Ge", "Si", "Si", "Si", "Ge", "Ge", "Ge", "Ge", "Si", "Si", "Si", "Ge", "Si", "Ge", "Si", "Si", "Ge", "Ge", "Si", "Si", "Si", "Si", "Ge", "Ge", "Ge", "Ge", "Si", "Si", "Si", "Si", "Ge", "Ge", "Ge", "Ge", "Si", "Si", "Si", "Si", "Ge", "Ge", "Ge", "Ge", "Si", "Si", "Si", "Si", "Ge", "Ge", "Ge", "Ge", "Si", "Si", "Si", "Si", "Ge", "Ge", "Ge", "Ge", "Si", "Si", "Si", "Si", "Ge", "Ge", "Ge", "Ge", "Si", "Si", "Si", "Si", "Ge", "Ge", "Ge", "Ge", "Ge", "Si", "Ge", "Ge", "Ge", "Si", "Si", "Si", "Ge", "Si", "Si", "Ge", "Si", "Si", "Ge", "Ge", "Si", "Si", "Si", "Ge", "In", "Si", "Pt", "In", "Si", "Pt", "Pt", "Pt", "Pt", "In", "In", "In", "In", "In", "In", "In", "In", "In", "In", "Pt", "Pt", "Pt", "Pt", "Pt", "In", "In", "In", "In", "In", "In", "In", "In", "In", "In", "Pt", "Pt", "Pt", "Pt", "Pt"], "cartesian_positions_angstrom": [[-6.346, -7.312, -15.539], [-10.247, -9.594, -15.434], [-2.444, -5.121, -15.439], [-2.436, -0.609, -15.433], [-6.26, -2.902, -15.3], [-3.707, -7.467, -13.815], [-7.622, -0.742, -13.647], [-7.844, -4.846, -13.557], [-7.866, -9.405, -13.5], [-3.55, -2.879, -13.482], [-6.214, -7.277, -12.81], [-2.622, -5.288, -12.561], [-2.387, -0.52, -12.672], [-10.5, -9.612, -12.402], [-6.222, -2.975, -12.307], [-5.038, -5.166, -12.258], [-5.22, -9.435, -12.147], [-4.926, -0.72, -12.007], [-8.194, -6.67, -11.53], [-0.693, -2.038, -11.319], [-10.346, -7.517, -11.237], [-3.659, -5.577, -10.123], [-3.971, 0.006, -9.874], [-5.835, -4.023, -10.013], [-9.977, -9.846, -9.84], [-1.794, -3.938, -9.879], [-5.865, -9.771, -9.813], [-0.125, -0.252, -9.689], [-7.754, -5.379, -9.622], [-9.861, -8.297, -7.932], [-3.92, -6.826, -7.951], [-5.813, -2.792, -7.889], [-3.91, -1.348, -7.865], [-5.853, -8.279, -7.912], [-1.982, -2.767, -7.795], [-7.848, -6.942, -7.829], [-7.82, -1.478, -7.698], [-7.851, -5.553, -5.875], [-3.935, -5.566, -5.9], [-3.915, 0.034, -5.896], [0.024, 0.016, -5.851], [-9.799, -9.664, -5.916], [-5.853, -9.675, -5.917], [-5.872, -4.172, -5.904], [-1.986, -4.182, -5.868], [-5.881, -2.772, -3.921], [-1.96, -2.772, -3.921], [-5.881, -8.317, -3.921], [-9.802, -8.317, -3.921], [-7.841, -6.931, -3.921], [-3.921, -6.931, -3.921], [-3.921, -1.386, -3.921], [-7.841, -1.386, -3.921], [-3.921, 0.0, -1.96], [0.0, 0.0, -1.96], [-3.921, -5.545, -1.96], [-7.841, -5.545, -1.96], [-5.881, -4.158, -1.96], [-1.96, -4.158, -1.96], [-5.881, -9.703, -1.96], [-9.802, -9.703, -1.96], [-5.881, -8.317, 0.0], [-9.802, -8.317, 0.0], [-1.96, -2.772, 0.0], [-5.881, -2.772, 0.0], [-3.921, -1.386, 0.0], [-7.841, -1.386, 0.0], [-3.921, -6.931, 0.0], [-7.841, -6.931, 0.0], [-3.921, -5.545, 1.96], [-7.841, -5.545, 1.96], [0.0, 0.0, 1.96], [-3.921, 0.0, 1.96], [-5.881, -9.703, 1.96], [-9.802, -9.703, 1.96], [-1.96, -4.158, 1.96], [-5.881, -4.158, 1.96], [-1.96, -2.772, 3.921], [-5.881, -2.772, 3.921], [-9.802, -8.317, 3.921], [-5.881, -8.317, 3.921], [-3.921, -6.931, 3.921], [-7.841, -6.931, 3.921], [-7.841, -1.386, 3.921], [-3.921, -1.386, 3.921], [-0.012, -0.001, 5.894], [-3.916, 0.012, 5.872], [-7.847, -5.557, 5.896], [-3.924, -5.548, 5.881], [-1.965, -4.147, 5.911], [-5.882, -4.16, 5.862], [-9.805, -9.706, 5.896], [-5.882, -9.696, 5.911], [-3.946, -6.99, 7.8], [-5.866, -2.705, 7.763], [-7.835, -6.975, 7.848], [-7.858, -1.387, 7.865], [-3.908, -1.314, 7.86], [-9.818, -8.329, 7.874], [-1.984, -2.765, 7.904], [-5.884, -8.376, 7.942], [-5.879, -4.165, 9.609], [-3.943, -5.584, 9.707], [-7.831, -5.544, 9.753], [-1.987, -4.212, 9.822], [-7.858, -10.976, 9.838], [-7.806, -0.073, 9.883], [-9.879, -9.622, 9.908], [-5.797, -9.682, 10.033], [-5.768, -3.008, 11.697], [-4.065, -1.269, 11.724], [-4.099, -6.5, 11.884], [-7.479, -1.295, 11.995], [-7.19, -6.672, 12.036], [-10.554, -8.83, 12.208], [-5.254, -8.665, 12.312], [-2.537, -4.053, 12.46], [-6.845, -10.443, 12.864], [-9.79, -6.711, 13.174], [-9.4, -10.853, 13.15], [-1.966, -1.515, 13.154], [-5.336, -4.702, 13.266], [-8.001, -4.545, 14.197], [-4.17, -10.641, 14.207], [-8.253, -8.622, 14.349], [-4.461, -2.228, 14.344], [-4.452, -6.982, 14.524], [-5.575, -4.463, 16.098], [-1.655, -2.155, 15.88], [-9.499, -11.029, 16.057], [-5.676, -8.876, 16.352], [-9.6, -6.54, 16.098], [-4.301, -6.639, 17.211], [-8.21, -4.349, 16.985], [-4.28, -2.206, 17.067], [-4.257, -11.065, 16.983], [-8.251, -8.793, 17.09], [-6.899, -2.17, 18.008], [-6.895, -11.103, 17.995], [-10.782, -8.848, 18.099], [-6.942, -6.556, 18.092], [-2.941, -4.379, 18.05], [-4.316, -6.599, 19.931], [-8.227, -4.387, 19.827], [-4.324, -2.207, 19.842], [-4.291, -11.028, 19.798], [-8.219, -8.801, 19.869], [-10.832, -8.798, 20.884], [-6.906, -6.582, 20.894], [-2.968, -4.423, 20.833], [-6.938, -2.154, 20.825], [-6.879, -11.069, 20.718]]}, "structure_relaxed_in_r2scan": {"lattice_angstrom": [[-7.841, 0.0, 0.0], [-3.921, -11.089, 0.0], [-3.171, -3.727, 37.205]], "species": ["In", "In", "In", "In", "In", "In", "In", "In", "In", "In", "Pt", "Pt", "Pt", "Pt", "Pt", "Si", "Si", "Ge", "Ge", "Ge", "Si", "Si", "Si", "Ge", "Ge", "Ge", "Ge", "Si", "Si", "Si", "Ge", "Si", "Ge", "Si", "Si", "Ge", "Ge", "Si", "Si", "Si", "Si", "Ge", "Ge", "Ge", "Ge", "Si", "Si", "Si", "Si", "Ge", "Ge", "Ge", "Ge", "Si", "Si", "Si", "Si", "Ge", "Ge", "Ge", "Ge", "Si", "Si", "Si", "Si", "Ge", "Ge", "Ge", "Ge", "Si", "Si", "Si", "Si", "Ge", "Ge", "Ge", "Ge", "Si", "Si", "Si", "Si", "Ge", "Ge", "Ge", "Ge", "Si", "Si", "Si", "Si", "Ge", "Ge", "Ge", "Ge", "Ge", "Si", "Ge", "Ge", "Ge", "Si", "Si", "Si", "Ge", "Si", "Si", "Ge", "Si", "Si", "Ge", "Ge", "Si", "Si", "Si", "Ge", "In", "Si", "Pt", "In", "Si", "Pt", "Pt", "Pt", "Pt", "In", "In", "In", "In", "In", "In", "In", "In", "In", "In", "Pt", "Pt", "Pt", "Pt", "Pt", "In", "In", "In", "In", "In", "In", "In", "In", "In", "In", "Pt", "Pt", "Pt", "Pt", "Pt"], "cartesian_positions_angstrom": [[-6.348, -7.286, -15.523], [-10.228, -9.581, -15.422], [-2.458, -5.121, -15.45], [-2.422, -0.613, -15.448], [-6.255, -2.903, -15.313], [-3.701, -7.477, -13.796], [-7.583, -0.755, -13.634], [-7.837, -4.848, -13.563], [-7.838, -9.428, -13.535], [-3.578, -2.882, -13.525], [-6.184, -7.283, -12.775], [-2.608, -5.275, -12.593], [-2.328, -0.532, -12.716], [-10.49, -9.613, -12.385], [-6.209, -2.974, -12.317], [-5.026, -5.164, -12.273], [-5.203, -9.437, -12.168], [-4.856, -0.724, -12.014], [-8.199, -6.687, -11.537], [-0.661, -2.061, -11.31], [-10.33, -7.524, -11.208], [-3.633, -5.618, -10.137], [-4.026, 0.026, -9.839], [-5.855, -4.017, -10.017], [-10.02, -9.836, -9.798], [-1.8, -3.929, -9.869], [-5.886, -9.784, -9.837], [-0.159, -0.259, -9.673], [-7.765, -5.391, -9.624], [-9.885, -8.282, -7.908], [-3.948, -6.819, -7.941], [-5.813, -2.797, -7.871], [-3.923, -1.343, -7.852], [-5.866, -8.295, -7.926], [-1.991, -2.766, -7.779], [-7.858, -6.953, -7.833], [-7.823, -1.482, -7.691], [-7.857, -5.561, -5.878], [-3.942, -5.564, -5.888], [-3.921, 0.037, -5.889], [0.018, 0.014, -5.843], [-9.808, -9.666, -5.912], [-5.861, -9.675, -5.923], [-5.88, -4.178, -5.898], [-1.991, -4.186, -5.863], [-5.881, -2.772, -3.921], [-1.96, -2.772, -3.921], [-5.881, -8.317, -3.921], [-9.802, -8.317, -3.921], [-7.841, -6.931, -3.921], [-3.921, -6.931, -3.921], [-3.921, -1.386, -3.921], [-7.841, -1.386, -3.921], [-3.921, 0.0, -1.96], [0.0, 0.0, -1.96], [-3.921, -5.545, -1.96], [-7.841, -5.545, -1.96], [-5.881, -4.158, -1.96], [-1.96, -4.158, -1.96], [-5.881, -9.703, -1.96], [-9.802, -9.703, -1.96], [-5.881, -8.317, 0.0], [-9.802, -8.317, 0.0], [-1.96, -2.772, 0.0], [-5.881, -2.772, 0.0], [-3.921, -1.386, 0.0], [-7.841, -1.386, 0.0], [-3.921, -6.931, 0.0], [-7.841, -6.931, 0.0], [-3.921, -5.545, 1.96], [-7.841, -5.545, 1.96], [0.0, 0.0, 1.96], [-3.921, 0.0, 1.96], [-5.881, -9.703, 1.96], [-9.802, -9.703, 1.96], [-1.96, -4.158, 1.96], [-5.881, -4.158, 1.96], [-1.96, -2.772, 3.921], [-5.881, -2.772, 3.921], [-9.802, -8.317, 3.921], [-5.881, -8.317, 3.921], [-3.921, -6.931, 3.921], [-7.841, -6.931, 3.921], [-7.841, -1.386, 3.921], [-3.921, -1.386, 3.921], [-0.01, -0.006, 5.899], [-3.912, 0.007, 5.861], [-7.845, -5.554, 5.894], [-3.926, -5.546, 5.876], [-1.965, -4.149, 5.917], [-5.884, -4.161, 5.857], [-9.802, -9.714, 5.892], [-5.881, -9.704, 5.903], [-3.946, -7.0, 7.786], [-5.87, -2.715, 7.758], [-7.834, -6.971, 7.848], [-7.855, -1.388, 7.872], [-3.912, -1.326, 7.84], [-9.812, -8.332, 7.862], [-1.979, -2.765, 7.907], [-5.884, -8.38, 7.924], [-5.862, -4.163, 9.618], [-3.934, -5.592, 9.682], [-7.818, -5.548, 9.755], [-1.984, -4.22, 9.827], [-7.844, -10.987, 9.788], [-7.8, -0.073, 9.882], [-9.869, -9.636, 9.898], [-5.797, -9.694, 10.007], [-5.732, -2.97, 11.679], [-4.07, -1.209, 11.721], [-4.064, -6.512, 11.859], [-7.463, -1.281, 12.014], [-7.181, -6.675, 12.027], [-10.543, -8.811, 12.18], [-5.258, -8.673, 12.308], [-2.55, -4.024, 12.45], [-6.866, -10.434, 12.87], [-9.803, -6.717, 13.172], [-9.406, -10.826, 13.184], [-1.969, -1.483, 13.192], [-5.327, -4.692, 13.254], [-8.006, -4.565, 14.184], [-4.171, -10.628, 14.205], [-8.182, -8.585, 14.337], [-4.426, -2.218, 14.334], [-4.487, -7.006, 14.49], [-5.595, -4.445, 16.094], [-1.634, -2.138, 15.879], [-9.52, -11.017, 16.065], [-5.668, -8.855, 16.37], [-9.584, -6.531, 16.073], [-4.289, -6.606, 17.153], [-8.225, -4.339, 16.974], [-4.285, -2.185, 17.028], [-4.27, -11.05, 16.98], [-8.248, -8.793, 17.076], [-6.903, -2.17, 18.013], [-6.902, -11.101, 17.993], [-10.777, -8.824, 18.085], [-6.94, -6.534, 18.088], [-2.944, -4.362, 18.029], [-4.305, -6.607, 19.897], [-8.23, -4.384, 19.818], [-4.317, -2.219, 19.824], [-4.289, -11.03, 19.787], [-8.211, -8.818, 19.849], [-10.84, -8.798, 20.889], [-6.9, -6.588, 20.865], [-2.963, -4.424, 20.854], [-6.917, -2.143, 20.82], [-6.881, -11.091, 20.738]]}}, {"contact_face": "(110)", "contact_strains_percent": [-0.0, -0.0], "area_angstrom2": 87.0, "formula": "Ge52In36Pt18Si52", "electron_barrier_eV": 0.76, "hole_barrier_eV": 0.27, "interface_energy_J_per_m2": 0.87, "k_mesh": [4, 2, 1], "largest_force_eV_per_angstrom": 0.04, "relaxation_settled": true, "thickest_mixed_layer_angstrom": 0.0, "contact_atoms": 54, "contact_atoms_over_3.6_angstrom_from_the_semiconductors": 36, "structure_from_the_learned_potential": {"lattice_angstrom": [[7.841, 0.0, 0.0], [0.0, 11.089, 0.0], [-1.335, 1.831, 39.402]], "species": ["In", "In", "Pt", "Pt", "In", "In", "Pt", "In", "In", "In", "In", "In", "Pt", "In", "In", "In", "Pt", "Pt", "Si", "Si", "Si", "Ge", "Si", "Ge", "Ge", "Ge", "Ge", "Si", "Ge", "Si", "Ge", "Ge", "Si", "Si", "Si", "Si", "Ge", "Ge", "Si", "Si", "Ge", "Ge", "Si", "Si", "Si", "Si", "Ge", "Ge", "Ge", "Ge", "Si", "Si", "Si", "Si", "Ge", "Ge", "Ge", "Ge", "Si", "Si", "Si", "Si", "Ge", "Ge", "Ge", "Ge", "Si", "Si", "Si", "Si", "Ge", "Ge", "Ge", "Ge", "Si", "Si", "Si", "Si", "Ge", "Ge", "Ge", "Ge", "Si", "Si", "Si", "Si", "Ge", "Ge", "Ge", "Ge", "Si", "Si", "Si", "Si", "Ge", "Ge", "Ge", "Ge", "Ge", "Ge", "Si", "Si", "Ge", "Ge", "Si", "Si", "Si", "Ge", "Si", "Ge", "Si", "Ge", "Si", "Ge", "Ge", "Ge", "Ge", "Si", "Ge", "Si", "Si", "Si", "Pt", "Pt", "In", "In", "Pt", "In", "In", "In", "In", "In", "In", "In", "Pt", "In", "Pt", "Pt", "In", "In", "In", "In", "In", "In", "In", "In", "Pt", "Pt", "Pt", "In", "In", "In", "In", "In", "In", "Pt", "Pt", "Pt"], "cartesian_positions_angstrom": [[2.085, 7.15, -16.388], [7.308, 10.94, -16.348], [2.166, 4.424, -16.343], [7.28, 8.108, -16.334], [7.295, 5.372, -16.303], [2.122, 1.586, -16.241], [4.731, 0.728, -16.252], [4.783, 3.504, -16.216], [4.65, 9.009, -16.22], [0.866, 9.254, -14.409], [0.761, 3.456, -14.328], [3.436, 5.367, -14.052], [3.215, 8.042, -14.034], [5.972, 7.152, -14.036], [6.122, 1.431, -13.981], [3.506, 11.013, -13.93], [6.102, 4.389, -13.913], [0.937, 0.801, -13.586], [1.671, 2.4, -11.886], [2.172, 8.347, -11.86], [6.163, 8.498, -11.8], [3.66, 3.944, -11.797], [5.726, 2.753, -11.764], [0.299, 9.987, -11.777], [7.689, 4.123, -11.742], [4.128, 9.738, -11.685], [5.899, 6.963, -9.921], [3.907, 5.512, -9.933], [1.983, 6.937, -9.905], [0.007, 5.58, -9.864], [5.875, 1.388, -9.776], [1.956, 1.387, -9.725], [3.924, 11.112, -9.748], [0.014, 11.121, -9.711], [1.959, 8.286, -7.89], [5.855, 8.27, -7.878], [3.955, 4.21, -7.884], [0.018, 4.195, -7.875], [5.9, 2.802, -7.846], [1.99, 2.829, -7.834], [3.914, 9.684, -7.829], [7.822, 9.651, -7.828], [0.001, -0.007, -5.89], [0.003, 5.548, -5.887], [3.921, 0.001, -5.882], [3.925, 5.548, -5.887], [5.883, 6.927, -5.884], [5.887, 1.392, -5.889], [1.965, 6.932, -5.895], [1.964, 1.395, -5.892], [1.96, 2.772, -3.921], [1.96, 8.317, -3.921], [5.881, 2.772, -3.921], [5.881, 8.317, -3.921], [0.0, 9.703, -3.921], [0.0, 4.158, -3.921], [3.921, 9.703, -3.921], [3.921, 4.158, -3.921], [3.921, 5.545, -1.96], [3.921, 0.0, -1.96], [0.0, 5.545, -1.96], [0.0, 0.0, -1.96], [1.96, 1.386, -1.96], [1.96, 6.931, -1.96], [5.881, 1.386, -1.96], [5.881, 6.931, -1.96], [5.881, 8.317, 0.0], [5.881, 2.772, 0.0], [1.96, 8.317, 0.0], [1.96, 2.772, 0.0], [3.921, 4.158, 0.0], [3.921, 9.703, 0.0], [0.0, 4.158, 0.0], [0.0, 9.703, 0.0], [0.0, 0.0, 1.96], [0.0, 5.545, 1.96], [3.921, 0.0, 1.96], [3.921, 5.545, 1.96], [5.881, 6.931, 1.96], [5.881, 1.386, 1.96], [1.96, 6.931, 1.96], [1.96, 1.386, 1.96], [1.96, 2.772, 3.921], [1.96, 8.317, 3.921], [5.881, 2.772, 3.921], [5.881, 8.317, 3.921], [0.0, 9.703, 3.921], [0.0, 4.158, 3.921], [3.921, 9.703, 3.921], [3.921, 4.158, 3.921], [3.916, 5.542, 5.883], [3.918, 0.001, 5.888], [-0.004, 5.535, 5.89], [-0.003, 0.001, 5.887], [1.958, 1.385, 5.893], [1.959, 6.937, 5.89], [5.876, 1.38, 5.882], [5.882, 6.934, 5.888], [7.811, 4.099, 7.826], [3.903, 4.132, 7.829], [1.979, 8.369, 7.832], [5.891, 8.342, 7.844], [0.008, 9.736, 7.873], [3.945, 9.749, 7.884], [5.844, 2.718, 7.876], [1.948, 2.735, 7.89], [-0.003, 5.568, 9.708], [1.938, 6.923, 9.721], [3.906, 5.558, 9.748], [5.858, 6.922, 9.771], [-0.006, 11.115, 9.863], [1.969, 1.385, 9.904], [3.893, 11.051, 9.932], [5.888, 1.411, 9.92], [4.111, 4.181, 11.685], [7.666, 9.65, 11.734], [0.282, 4.432, 11.774], [5.7, 8.28, 11.761], [3.637, 9.478, 11.792], [6.147, 2.944, 11.797], [2.156, 2.792, 11.859], [1.65, 7.932, 11.883], [0.923, 6.332, 13.581], [6.086, 9.918, 13.901], [3.489, 5.449, 13.932], [6.105, 6.959, 13.979], [3.194, 2.488, 14.03], [5.952, 1.594, 14.032], [3.417, 10.9, 14.045], [0.74, 8.984, 14.327], [0.847, 3.699, 14.411], [4.624, 3.447, 16.227], [4.764, 9.029, 16.2], [2.1, 7.11, 16.231], [4.713, 6.256, 16.254], [7.272, 10.91, 16.289], [7.257, 2.553, 16.333], [2.147, 9.958, 16.334], [7.284, 5.379, 16.352], [2.063, 1.6, 16.391], [5.994, 7.197, 18.551], [0.777, 3.489, 18.591], [3.426, 10.876, 18.571], [0.793, 9.03, 18.545], [3.429, 5.338, 18.531], [5.998, 1.661, 18.594], [0.803, 6.269, 18.552], [3.398, 2.576, 18.611], [6.016, 9.951, 18.549], [2.115, 7.162, 20.807], [4.684, 3.51, 20.869], [7.304, 10.884, 20.817], [4.686, 9.041, 20.815], [7.334, 5.349, 20.823], [2.11, 1.634, 20.876], [4.712, 6.254, 20.827], [7.327, 2.576, 20.849], [2.085, 9.963, 20.81]]}, "structure_relaxed_in_r2scan": {"lattice_angstrom": [[7.841, 0.0, 0.0], [0.0, 11.089, 0.0], [-1.337, 1.833, 39.369]], "species": ["In", "In", "Pt", "Pt", "In", "In", "Pt", "In", "In", "In", "In", "In", "Pt", "In", "In", "In", "Pt", "Pt", "Si", "Si", "Si", "Ge", "Si", "Ge", "Ge", "Ge", "Ge", "Si", "Ge", "Si", "Ge", "Ge", "Si", "Si", "Si", "Si", "Ge", "Ge", "Si", "Si", "Ge", "Ge", "Si", "Si", "Si", "Si", "Ge", "Ge", "Ge", "Ge", "Si", "Si", "Si", "Si", "Ge", "Ge", "Ge", "Ge", "Si", "Si", "Si", "Si", "Ge", "Ge", "Ge", "Ge", "Si", "Si", "Si", "Si", "Ge", "Ge", "Ge", "Ge", "Si", "Si", "Si", "Si", "Ge", "Ge", "Ge", "Ge", "Si", "Si", "Si", "Si", "Ge", "Ge", "Ge", "Ge", "Si", "Si", "Si", "Si", "Ge", "Ge", "Ge", "Ge", "Ge", "Ge", "Si", "Si", "Ge", "Ge", "Si", "Si", "Si", "Ge", "Si", "Ge", "Si", "Ge", "Si", "Ge", "Ge", "Ge", "Ge", "Si", "Ge", "Si", "Si", "Si", "Pt", "Pt", "In", "In", "Pt", "In", "In", "In", "In", "In", "In", "In", "Pt", "In", "Pt", "Pt", "In", "In", "In", "In", "In", "In", "In", "In", "Pt", "Pt", "Pt", "In", "In", "In", "In", "In", "In", "Pt", "Pt", "Pt"], "cartesian_positions_angstrom": [[2.081, 7.145, -16.353], [7.308, 10.934, -16.316], [2.146, 4.432, -16.318], [7.283, 8.111, -16.314], [7.282, 5.372, -16.267], [2.099, 1.605, -16.231], [4.719, 0.736, -16.212], [4.773, 3.507, -16.198], [4.645, 9.023, -16.2], [0.853, 9.232, -14.368], [0.763, 3.507, -14.283], [3.431, 5.363, -14.044], [3.214, 8.038, -14.005], [5.984, 7.157, -14.033], [6.121, 1.408, -13.955], [3.494, 11.038, -13.9], [6.076, 4.384, -13.851], [0.934, 0.817, -13.612], [1.643, 2.378, -11.865], [2.164, 8.346, -11.839], [6.174, 8.493, -11.79], [3.623, 3.929, -11.782], [5.713, 2.766, -11.754], [0.303, 9.969, -11.75], [7.702, 4.104, -11.712], [4.128, 9.732, -11.685], [5.893, 6.953, -9.915], [3.902, 5.508, -9.923], [1.98, 6.935, -9.899], [0.008, 5.58, -9.849], [5.876, 1.378, -9.779], [1.961, 1.378, -9.712], [3.928, 11.101, -9.741], [0.017, 11.12, -9.696], [1.961, 8.29, -7.886], [5.855, 8.267, -7.875], [3.953, 4.209, -7.878], [0.015, 4.193, -7.869], [5.898, 2.802, -7.85], [1.991, 2.828, -7.831], [3.916, 9.679, -7.823], [7.819, 9.648, -7.826], [0.0, -0.007, -5.889], [0.004, 5.549, -5.885], [3.921, 0.002, -5.881], [3.926, 5.551, -5.885], [5.882, 6.927, -5.882], [5.886, 1.392, -5.893], [1.963, 6.932, -5.895], [1.962, 1.395, -5.892], [1.96, 2.772, -3.921], [1.96, 8.317, -3.921], [5.881, 2.772, -3.921], [5.881, 8.317, -3.921], [0.0, 9.703, -3.921], [0.0, 4.158, -3.921], [3.921, 9.703, -3.921], [3.921, 4.158, -3.921], [3.921, 5.545, -1.96], [3.921, 0.0, -1.96], [0.0, 5.545, -1.96], [0.0, 0.0, -1.96], [1.96, 1.386, -1.96], [1.96, 6.931, -1.96], [5.881, 1.386, -1.96], [5.881, 6.931, -1.96], [5.881, 8.317, 0.0], [5.881, 2.772, 0.0], [1.96, 8.317, 0.0], [1.96, 2.772, 0.0], [3.921, 4.158, 0.0], [3.921, 9.703, 0.0], [0.0, 4.158, 0.0], [0.0, 9.703, 0.0], [0.0, 0.0, 1.96], [0.0, 5.545, 1.96], [3.921, 0.0, 1.96], [3.921, 5.545, 1.96], [5.881, 6.931, 1.96], [5.881, 1.386, 1.96], [1.96, 6.931, 1.96], [1.96, 1.386, 1.96], [1.96, 2.772, 3.921], [1.96, 8.317, 3.921], [5.881, 2.772, 3.921], [5.881, 8.317, 3.921], [0.0, 9.703, 3.921], [0.0, 4.158, 3.921], [3.921, 9.703, 3.921], [3.921, 4.158, 3.921], [3.919, 5.544, 5.882], [3.923, 0.004, 5.887], [-0.001, 5.536, 5.891], [0.001, 0.002, 5.886], [1.961, 1.386, 5.895], [1.961, 6.939, 5.892], [5.879, 1.381, 5.882], [5.883, 6.936, 5.893], [7.816, 4.102, 7.828], [3.911, 4.133, 7.825], [1.986, 8.368, 7.835], [5.894, 8.343, 7.852], [0.011, 9.735, 7.87], [3.948, 9.75, 7.881], [5.851, 2.72, 7.875], [1.956, 2.742, 7.887], [0.011, 5.566, 9.705], [1.954, 6.918, 9.718], [3.922, 5.55, 9.746], [5.871, 6.916, 9.778], [0.006, 11.121, 9.851], [1.979, 1.388, 9.902], [3.902, 11.052, 9.927], [5.893, 1.406, 9.913], [4.128, 4.182, 11.688], [7.695, 9.637, 11.707], [0.303, 4.417, 11.761], [5.712, 8.291, 11.76], [3.632, 9.467, 11.782], [6.17, 2.938, 11.793], [2.164, 2.796, 11.847], [1.645, 7.921, 11.873], [0.929, 6.359, 13.611], [6.056, 9.905, 13.845], [3.487, 5.47, 13.913], [6.117, 6.93, 13.962], [3.207, 2.478, 14.014], [5.959, 1.6, 14.03], [3.403, 10.894, 14.051], [0.743, 9.04, 14.292], [0.857, 3.692, 14.387], [4.629, 3.456, 16.22], [4.747, 9.031, 16.187], [2.077, 7.122, 16.228], [4.7, 6.276, 16.229], [7.255, 10.911, 16.265], [7.269, 2.548, 16.307], [2.127, 9.963, 16.325], [7.275, 5.36, 16.344], [2.06, 1.597, 16.365], [5.99, 7.195, 18.535], [0.776, 3.477, 18.583], [3.417, 10.889, 18.555], [0.78, 9.031, 18.527], [3.426, 5.34, 18.528], [5.983, 1.655, 18.571], [0.797, 6.259, 18.543], [3.39, 2.587, 18.587], [6.004, 9.953, 18.544], [2.117, 7.162, 20.809], [4.667, 3.512, 20.86], [7.302, 10.881, 20.813], [4.677, 9.028, 20.809], [7.324, 5.351, 20.82], [2.098, 1.643, 20.861], [4.716, 6.254, 20.818], [7.304, 2.57, 20.835], [2.08, 9.968, 20.8]]}}, {"contact_face": "(110)", "contact_strains_percent": [6.0, 6.0], "area_angstrom2": 65.2, "formula": "Ge39In28Pt14Si39", "electron_barrier_eV": 0.76, "hole_barrier_eV": 0.27, "interface_energy_J_per_m2": 0.84, "k_mesh": [4, 4, 1], "largest_force_eV_per_angstrom": 0.047, "relaxation_settled": true, "thickest_mixed_layer_angstrom": 0.0, "contact_atoms": 42, "contact_atoms_over_3.6_angstrom_from_the_semiconductors": 30, "structure_from_the_learned_potential": {"lattice_angstrom": [[3.921, 5.545, 0.0], [-7.841, 5.545, 0.0], [-0.023, 2.748, 40.421]], "species": ["In", "Pt", "In", "Pt", "In", "In", "In", "In", "Pt", "In", "Pt", "In", "Si", "Si", "Si", "Ge", "Ge", "Ge", "Ge", "Si", "Ge", "Si", "Ge", "Si", "Si", "Si", "Si", "Ge", "Ge", "Ge", "Si", "Si", "Si", "Ge", "Ge", "Ge", "Si", "Si", "Si", "Ge", "Ge", "Ge", "Si", "Si", "Si", "Ge", "Ge", "Ge", "Si", "Si", "Si", "Ge", "Ge", "Ge", "Si", "Si", "Si", "Ge", "Ge", "Ge", "Si", "Si", "Si", "Ge", "Ge", "Ge", "Si", "Si", "Si", "Ge", "Ge", "Ge", "Ge", "Ge", "Ge", "Si", "Si", "Si", "Si", "Ge", "Si", "Ge", "Si", "Ge", "Ge", "Ge", "Ge", "Si", "Si", "Si", "In", "Pt", "In", "Pt", "In", "In", "In", "In", "Pt", "In", "Pt", "In", "In", "In", "In", "In", "Pt", "Pt", "In", "In", "In", "In", "Pt", "Pt", "In", "In", "In", "In", "Pt", "Pt"], "cartesian_positions_angstrom": [[0.964, 5.639, -16.125], [-5.74, 8.463, -16.066], [-0.721, 3.033, -16.079], [-1.878, 5.65, -15.988], [-4.846, 5.813, -15.977], [-2.791, 8.316, -15.87], [-3.195, 3.99, -14.307], [3.105, 4.641, -14.227], [-1.881, 1.608, -14.046], [-6.81, 7.06, -13.882], [-5.905, 4.369, -13.717], [-0.614, 6.283, -13.553], [-1.899, 2.722, -11.947], [-1.808, 8.092, -11.905], [1.901, 2.839, -11.806], [-0.039, 4.273, -11.758], [-3.776, 9.508, -11.734], [-3.942, 4.114, -11.659], [1.972, 6.915, -9.904], [-3.899, 11.061, -9.878], [-5.9, 6.966, -9.839], [-3.931, 5.592, -9.804], [-1.94, 6.922, -9.786], [0.005, 5.536, -9.756], [-1.947, 2.751, -7.904], [-5.878, 8.308, -7.846], [-1.962, 8.329, -7.852], [-3.921, 9.716, -7.867], [-3.91, 4.16, -7.862], [0.009, 4.149, -7.815], [-3.911, 5.536, -5.888], [-7.844, 5.546, -5.891], [-0.001, 5.549, -5.872], [-1.958, 6.938, -5.886], [-5.872, 6.924, -5.882], [1.96, 6.94, -5.903], [-1.96, 8.317, -3.921], [-5.881, 8.317, -3.921], [-1.96, 2.772, -3.921], [-3.921, 4.158, -3.921], [-3.921, 9.703, -3.921], [0.0, 4.158, -3.921], [-3.921, 5.545, -1.96], [0.0, 0.0, -1.96], [0.0, 5.545, -1.96], [-1.96, 6.931, -1.96], [-5.881, 6.931, -1.96], [1.96, 6.931, -1.96], [-1.96, 8.317, 0.0], [-5.881, 8.317, 0.0], [-1.96, 2.772, 0.0], [-3.921, 4.158, 0.0], [-3.921, 9.703, 0.0], [0.0, 4.158, 0.0], [-3.921, 5.545, 1.96], [-7.841, 5.545, 1.96], [0.0, 5.545, 1.96], [-1.96, 6.931, 1.96], [-5.881, 6.931, 1.96], [1.96, 6.931, 1.96], [-1.96, 8.317, 3.921], [1.96, 2.772, 3.921], [-1.96, 2.772, 3.921], [-3.921, 4.158, 3.921], [-3.921, 9.703, 3.921], [0.0, 4.158, 3.921], [-3.929, 5.545, 5.892], [-7.848, 5.547, 5.873], [0.004, 5.534, 5.889], [-1.956, 6.922, 5.882], [-5.887, 6.938, 5.902], [1.956, 6.936, 5.885], [-3.922, 9.688, 7.814], [-0.0, 4.156, 7.862], [-3.932, 4.168, 7.866], [-1.973, 2.782, 7.85], [-1.966, 8.304, 7.846], [-5.879, 8.291, 7.905], [-3.931, 11.074, 9.756], [1.964, 6.911, 9.781], [-0.027, 5.583, 9.807], [-1.994, 6.959, 9.838], [-3.913, 5.51, 9.88], [-5.885, 6.907, 9.903], [-0.04, 4.108, 11.666], [-3.79, 3.952, 11.733], [-3.98, 9.808, 11.756], [-2.036, 8.378, 11.803], [-1.824, 2.534, 11.895], [-5.836, 8.256, 11.947], [-0.639, 0.726, 13.553], [-2.01, 4.354, 13.716], [-2.91, 7.048, 13.876], [-5.825, 7.135, 14.041], [-4.756, 4.626, 14.23], [0.694, 3.961, 14.319], [-2.814, 2.751, 15.87], [-0.952, 5.793, 15.976], [2.019, 5.63, 15.987], [-4.662, 8.557, 16.079], [-1.84, 8.444, 16.067], [-6.901, 5.621, 16.122], [-4.718, 4.388, 18.117], [-0.872, 1.618, 18.104], [0.961, 4.199, 18.11], [-2.929, 6.941, 18.14], [-5.797, 7.086, 18.152], [-1.892, 4.264, 18.111], [-4.75, 8.557, 20.22], [-0.829, 5.784, 20.201], [-2.938, 2.796, 20.22], [-6.859, 5.569, 20.201], [2.039, 5.676, 20.213], [-1.882, 8.448, 20.21], [-0.796, 1.613, 22.304], [-4.792, 4.39, 22.316], [-2.959, 6.968, 22.31], [0.991, 4.167, 22.28], [-1.875, 4.311, 22.272], [-5.811, 7.036, 22.312]]}, "structure_relaxed_in_r2scan": {"lattice_angstrom": [[3.921, 5.545, 0.0], [-7.841, 5.545, 0.0], [-0.001, 2.801, 40.442]], "species": ["In", "Pt", "In", "Pt", "In", "In", "In", "In", "Pt", "In", "Pt", "In", "Si", "Si", "Si", "Ge", "Ge", "Ge", "Ge", "Si", "Ge", "Si", "Ge", "Si", "Si", "Si", "Si", "Ge", "Ge", "Ge", "Si", "Si", "Si", "Ge", "Ge", "Ge", "Si", "Si", "Si", "Ge", "Ge", "Ge", "Si", "Si", "Si", "Ge", "Ge", "Ge", "Si", "Si", "Si", "Ge", "Ge", "Ge", "Si", "Si", "Si", "Ge", "Ge", "Ge", "Si", "Si", "Si", "Ge", "Ge", "Ge", "Si", "Si", "Si", "Ge", "Ge", "Ge", "Ge", "Ge", "Ge", "Si", "Si", "Si", "Si", "Ge", "Si", "Ge", "Si", "Ge", "Ge", "Ge", "Ge", "Si", "Si", "Si", "In", "Pt", "In", "Pt", "In", "In", "In", "In", "Pt", "In", "Pt", "In", "In", "In", "In", "In", "Pt", "Pt", "In", "In", "In", "In", "Pt", "Pt", "In", "In", "In", "In", "Pt", "Pt"], "cartesian_positions_angstrom": [[0.967, 5.635, -16.102], [-5.746, 8.384, -16.047], [-0.725, 2.945, -16.091], [-1.862, 5.57, -15.978], [-4.875, 5.737, -15.97], [-2.785, 8.253, -15.858], [-3.209, 3.946, -14.291], [3.138, 4.602, -14.271], [-1.86, 1.569, -13.981], [-6.788, 7.036, -13.83], [-5.908, 4.324, -13.663], [-0.666, 6.292, -13.563], [-1.896, 2.758, -11.922], [-1.798, 8.075, -11.852], [1.902, 2.868, -11.782], [-0.043, 4.295, -11.744], [-3.763, 9.52, -11.709], [-3.955, 4.123, -11.637], [1.974, 6.929, -9.892], [-3.889, 11.085, -9.863], [-5.897, 6.989, -9.813], [-3.946, 5.605, -9.786], [-1.951, 6.912, -9.739], [0.011, 5.555, -9.748], [-1.945, 2.768, -7.9], [-5.876, 8.332, -7.833], [-1.965, 8.343, -7.837], [-3.917, 9.729, -7.86], [-3.914, 4.165, -7.854], [0.008, 4.162, -7.811], [-3.914, 5.54, -5.884], [-7.845, 5.555, -5.887], [0.0, 5.555, -5.869], [-1.961, 6.941, -5.882], [-5.872, 6.932, -5.882], [1.959, 6.95, -5.904], [-1.96, 8.317, -3.921], [-5.881, 8.317, -3.921], [-1.96, 2.772, -3.921], [-3.921, 4.158, -3.921], [-3.921, 9.703, -3.921], [0.0, 4.158, -3.921], [-3.921, 5.545, -1.96], [0.0, 0.0, -1.96], [0.0, 5.545, -1.96], [-1.96, 6.931, -1.96], [-5.881, 6.931, -1.96], [1.96, 6.931, -1.96], [-1.96, 8.317, 0.0], [-5.881, 8.317, 0.0], [-1.96, 2.772, 0.0], [-3.921, 4.158, 0.0], [-3.921, 9.703, 0.0], [0.0, 4.158, 0.0], [-3.921, 5.545, 1.96], [-7.841, 5.545, 1.96], [0.0, 5.545, 1.96], [-1.96, 6.931, 1.96], [-5.881, 6.931, 1.96], [1.96, 6.931, 1.96], [-1.96, 8.317, 3.921], [1.96, 2.772, 3.921], [-1.96, 2.772, 3.921], [-3.921, 4.158, 3.921], [-3.921, 9.703, 3.921], [0.0, 4.158, 3.921], [-3.928, 5.556, 5.886], [-7.846, 5.554, 5.869], [0.002, 5.54, 5.884], [-1.955, 6.932, 5.882], [-5.887, 6.949, 5.904], [1.955, 6.94, 5.882], [-3.918, 9.707, 7.81], [0.0, 4.165, 7.854], [-3.923, 4.184, 7.859], [-1.971, 2.798, 7.836], [-1.962, 8.332, 7.833], [-5.872, 8.313, 7.899], [-3.917, 11.099, 9.748], [1.962, 6.91, 9.738], [-0.034, 5.604, 9.786], [-1.985, 6.989, 9.813], [-3.897, 5.54, 9.862], [-5.875, 6.93, 9.891], [-0.044, 4.122, 11.638], [-3.771, 3.973, 11.707], [-3.973, 9.839, 11.742], [-2.027, 8.412, 11.783], [-1.808, 2.529, 11.852], [-5.826, 8.303, 11.921], [-0.675, 0.745, 13.56], [-1.997, 4.325, 13.659], [-2.88, 7.036, 13.829], [-5.79, 7.114, 13.98], [-4.715, 4.604, 14.266], [0.698, 3.94, 14.296], [-2.795, 2.714, 15.856], [-0.964, 5.745, 15.96], [2.049, 5.576, 15.973], [-4.652, 8.498, 16.084], [-1.833, 8.391, 16.043], [-6.883, 5.643, 16.102], [-4.751, 4.347, 18.123], [-0.885, 1.562, 18.107], [0.97, 4.193, 18.105], [-2.924, 6.938, 18.149], [-5.806, 7.072, 18.167], [-1.898, 4.214, 18.057], [-4.777, 8.495, 20.248], [-0.856, 5.724, 20.184], [-2.939, 2.818, 20.214], [-6.86, 5.59, 20.225], [2.015, 5.664, 20.208], [-1.905, 8.437, 20.226], [-0.828, 1.583, 22.308], [-4.802, 4.342, 22.325], [-2.947, 6.975, 22.334], [1.0, 4.177, 22.291], [-1.881, 4.309, 22.269], [-5.815, 6.995, 22.38]]}}], "notes_on_the_results": {"notes": ["at hole barriers under 0.13 eV the Fermi level is inside r²SCAN's own valence band, whose holes may hold the barrier up", "the search could add or remove atoms at the chemical potentials given, as if from a reservoir, and the interface energy includes what that gained; had the two crystals been their only source, with pure elements left over, the same cells would give 0.97 J/m², or less if those elements reacted in turn"]}, "run_times": ["structure search with the learned potential PET-MAD, 3 runs (120 to 158 atoms): 570 to 717 s each on 16 vCPUs (AMD EPYC).", "r²SCAN relaxation in our DFT code, 3 runs (120 to 158 atoms): 136 to 209 s each on 16 vCPUs (AMD EPYC).", "r²SCAN single point in our DFT code (152 atoms): 488 s on 16 vCPUs (AMD EPYC).", "r²SCAN single point in our DFT code, 2 runs (120 to 158 atoms): 139 to 168 s each on 16 vCPUs (AMD EPYC)."]}